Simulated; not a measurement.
{"formula": "CuTe", "space_group": "Pmmn", "property": "relaxed structure and ground state", "method": {"name": "MS2", "program": "VASP 6.6.1", "in_general": "The crystal is relaxed with density functional theory in VASP, a plane-wave PAW code, using MS2, a meta-GGA functional, with spin. DFT starts from a learned potential's guess (PET-MAD or PET-OMat) where that lies near the starting structure, and from the starting structure too where the guess goes far. A few collinear magnetic orders are tried wherever a moment survives, and the relaxation keeps the starting symmetry unless such an order lowers it. All this is at 0 K, for perfectly ordered crystals, without zero-point energy, spin–orbit coupling, a Hubbard U or long-range dispersion forces. VASP gives the energies, forces and stresses, and our own optimiser moves the atoms and the cell, with the stress corrected for the finite cutoff. In our tests, runs on one structure settled in states up to 0.17 eV per atom apart, and volumes were up to 8% too small."}, "values": {"volume_Å3_per_atom": 22.67, "density_g_per_cm3": 7.0, "formation_energy_eV_per_atom": -0.073, "band_gap_eV": 0.0, "magnetic_order": "none"}, "structure": {"origin_choice": 2, "cell": {"a": 3.182, "b": 3.933, "c": 7.245}, "sites": [["Cu", "2a", 0.25, 0.25, 0.0348], ["Te", "2b", 0.25, 0.75, 0.2637]], "relaxed_in": "MS2", "starting_structure": "a measured one from the Crystallography Open Database", "before_relaxation": {"space_group": "Pmmn", "origin_choice": 2, "cell": {"a": 3.155, "b": 4.092, "c": 6.956}, "sites": [["Cu", "2a", 0.25, 0.25, 0.0473], ["Te", "2b", 0.25, 0.75, 0.2787]]}}, "measured": ["Measured at an unlisted temperature: a = 3.155 Å, b = 4.092 Å and c = 6.956 Å (Pertlik, Mineralogy and Petrology 71, 149, 2001; COD 1526237). The relaxed volume is 1.0% larger. In the measured cell, the relaxed fractional coordinates put every atom within 0.11 Å of its measured place."], "notes_on_the_results": {"notes": ["Relaxed CuTe: space group Pmmn, 4 atoms in the primitive cell, 22.67 Å³ per atom, 7.00 g/cm³", "Neighbours: Cu has 4 Te (2 at 2.57 and 2 at 2.68 Å) and 6 Cu (4 at 2.58 and 2 at 3.18 Å). Te has 4 Cu (2 at 2.57 and 2 at 2.68 Å) and 2 Te at 3.18 Å.", "The strongest bonds, judged by their lengths, form layers, and the shortest contact between those is Te–Te at 4.26 Å.", "Formation energy: −0.073 eV per atom, from fcc Cu (space group Fm-3m) and trigonal Te (space group P3_121).", "Magnetism: no moments. No lower state came from starting with parallel spins.", "Band gap (MS2): none, so it is a metal. The density of states at the Fermi level, averaged over about 0.1 eV, is 0.31 per eV per atom."]}, "run_times": {"this_calculation": ["VASP, MS2 single point, 3 runs (4 atoms, light settings): from 70 s (252 k-points) to 3.0 min (252 k-points, spin-polarised) on 4 vCPUs, summing to 6.0 min.", "The learned potential PET-OMat, finite-difference Hessian to precondition DFT's relaxation, 2 runs (4 atoms): 7 to 10 s each on 4 vCPUs (AMD EPYC).", "VASP, MS2 relaxation, 2 runs (4 atoms): 4.5 min (210 k-points, 5 steps) and 5.3 min (1,188 k-points, 3 steps) on 16 vCPUs.", "VASP, MS2 single point with band energies (4 atoms, 480 k-points, bands at 240 k-points): 2.3 min on 16 vCPUs (Intel Xeon).", "Together these used 3.6 vCPU-hours."]}}